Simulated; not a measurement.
{"formula": "C12N2F10", "space_group": "C2/c", "property": "effective masses", "method": {"name": "r²SCAN+rVV10 without spin–orbit coupling or phonons, as the bare bands' conductivity masses, averaged over each edge's carriers at 300 K", "program": "The DFT code and BoltzTraP2 26.3.1"}, "notes": ["A carrier's mass is the harmonic mean over directions.", "The distance to the next band is the least at one k-point, among the states within 0.1 eV of the edge.", "A density-of-states mass gives the effective density of states at 300 K, and can lie under the conductivity mass where a band isn't parabolic.", "Values are capped at 50 mₑ. A heavier mass is only rough, and the interpolation's noise can make it far too light.", "Coordinates of k are in the reciprocal axes of the conventional cell.", "The remaining notes are on the crystal's structure and ground state.", "In a crystal of molecules, the gap in r²SCAN+rVV10 was typically 35 to 45% narrower than by G₀W₀ in our tests."], "caution": "Some of these results are doubtful; see the notes after them.", "values": {"electron_mass_mₑ": 2.3, "electron_masses_by_direction_mₑ": {"at 4° from [10−1]": 0.9, "along b": 12, "at 30° from the normal to the ab plane": 12}, "electron_density_of_states_mass_mₑ": 4.4, "effective_density_of_conduction_states_at_300_K_per_cm3": 2.3e+20, "conduction_bottom_at": "zone-boundary point k = (1, 0, 0)", "distance_to_the_next_conduction_band_eV": 0.14, "hole_mass_mₑ": "over 50", "hole_masses_by_direction_mₑ": {"along b": 37, "at 4° from a": "over 50", "at 4° from the normal to the ab plane": "over 50"}, "hole_density_of_states_mass_mₑ": 28, "effective_density_of_valence_states_at_300_K_per_cm3": 3.7e+21, "valence_top_at": "near k = (0, 0.5, 0)", "distance_to_the_next_valence_band_eV": 0.0}, "structure": {"cell": {"a": 16.554, "b": 7.458, "c": 8.677, "beta": 97.1}, "sites": [["C", "8f", 0.0777, 0.2181, 0.3687], ["C", "8f", 0.0957, 0.3903, 0.3228], ["C", "8f", 0.1093, 0.071, 0.2983], ["C", "8f", 0.1464, 0.4135, 0.2094], ["C", "8f", 0.1604, 0.0955, 0.1856], ["C", "8f", 0.1813, 0.2681, 0.1382], ["N", "8f", 0.2326, 0.3149, 0.0297], ["F", "8f", 0.0301, 0.1937, 0.4788], ["F", "8f", 0.0634, 0.4695, 0.8872], ["F", "8f", 0.0902, 0.0934, 0.8404], ["F", "8f", 0.163, 0.4199, 0.6696], ["F", "8f", 0.1885, 0.0514, 0.6241]], "relaxed_in": "r²SCAN+rVV10", "starting_structure": "a measured one from the Crystallography Open Database"}, "ground_state": {"method": "r²SCAN+rVV10", "program": "dft", "energy_above_hull_meV_per_atom": 383, "magnetic_order": "none"}, "notes_on_the_results": {"notes": ["Holes, whose edge lies at a point near k = (0, 0.5, 0): 37.3 mₑ along b, 270 at 4° from a and 520 at 4° from the normal to the ab plane, with a harmonic mean of 93. Their density-of-states mass, with all bands and valleys, is 27.9 mₑ. At the edge's own wavevector, the next band lies 0.01 eV lower. Among the states within 0.1 eV of the edge, that vertical distance falls to zero.", "HSE06 puts the valence top at zone-boundary point k = (0.5, 0.5, −0.5), so the holes' masses may differ from these.", "The remaining notes are on the crystal's structure and ground state.", "Its volume ends 9% smaller than in the measured structure from which it began. The calculation leaves out thermal and zero-point expansion."], "on_the_method": {"known_error": "We have no test on crystals of molecules or on bands as narrow as its holes', whose masses depend strongly on the functional, and whose real carriers often hop as small polarons."}}, "run_times": {"this_property": ["r²SCAN+rVV10 single point with band energies, 7 runs (48 atoms, 18 k-points): from 7 s (bands at 1 k-point) to 55 s (bands at 261 k-points) on 16 vCPUs, summing to 3.8 min.", "BoltzTraP2, band interpolation and Boltzmann transport (48 atoms, 7 bands, 552 irreducible k-points): 24 s on 4 vCPUs (Intel Xeon).", "Together these used 62 vCPU-minutes."]}}